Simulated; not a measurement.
{"film": "amorphous InGaZnO₄ of low density (5.53 g/cm³)", "defect": "an oxygen vacancy", "method": "Plane-wave PAW DFT in VASP 6.6.1, with the potentials In_d, Ga_d_GW, Zn, O and H, at 450 eV, in a periodic amorphous cell of about 72 metal atoms, made self-consistent at the one k-point (¼, ¼, ¼). Each run begins with a rough one in PBEsol, which in a charged cell gives a BRMIX warning, as it starts from neutral atoms. Every run is a single point at a structure that r²SCAN relaxed in our DFT code, in a cell that a learned potential had quenched. A defect's structure is a minimum from a search about one site. It needn't be the lowest there, nor its charge the stable one. The cell has one defect for about 100 O, and a uniform background cancels any charge. Its O are matched to the perfect film's by the least movement, which also names any vacant site, and a distance from the defect is from the nearest of that site and its H. r²SCAN and LAK are meta-GGAs, and HSE06 is a screened hybrid. A quadrupole coupling, as NMR sees it, is C_Q = eQV_zz/h, where V_zz is the largest principal value in size of the electric field gradient at the nucleus, with the atoms at rest and no spin. η is that tensor's asymmetry, from 0 to 1, and near 1 the sign of C_Q means little. Q is 2.85783 for ²H, −25.58 for ¹⁷O, 772 for ¹¹⁵In, 107 for ⁷¹Ga and 122 for ⁶⁷Zn, in mb (Pyykkö, Mol. Phys. 116, 1328, 2018), the last good to 8%. The cores are frozen, so their polarisation is left out. The atoms described are any H, any hydroxyl's O, the nearest metal to any H on metal and, where electrons are trapped, the nearby metal or pair of metals whose spheres gain most s electrons in r²SCAN. Beside an H, those must also match the metals that hold the electrons in our DFT code. If that leaves no O or no metal, the most changed one is added, which is that within 4 Å whose 1s level the defect moves most, up or down. In, Ga and Zn count as bonded to O within 2.65, 2.35 and 2.5 Å, and to H within 2.45, 2.2 and 2.25, and H to O within 1.3.", "film's_making": "The film is modelled by 8 cubic, periodic and stoichiometric cells of 168 atoms, with no surface and no hydrogen of their own. A learned potential cooled each from a melt, at 10 K/ps from 1,900 to 700 K, in a swollen box that it then released, which left it less dense, with wider voids. r²SCAN relaxed the cells to zero pressure, though a cube keeps a shear stress of about 1 GPa, and aged them: it put a vacancy (neutral, and +2) or a proton at each O, or a hydride beside each metal atom, relaxed, undid that and relaxed again, and kept any form that was over 0.04 eV lower with no O–O or metal–metal bond. A wider search can still find lower ones. A sputtered or ALD film isn't made so, and its structure may differ.", "known_errors": "Against PySCF's r²SCAN with all electrons in 11 small molecules, the gradients at In, Ga and Zn were on average 10 to 12% too small with the usual potentials, and 2 to 4% with semicore ones, which free the next s and p shells. With either they were about 4% too small at O, and 3% too large at H. In four cells of amorphous InGaZnO₄, semicore potentials raised In's by 10%, Ga's by 9% and Zn's by 4%. No value here is corrected for that. In five defects' cells with the usual potentials, a cutoff of 600 eV or four k-points moved an element's in r²SCAN by under 1% on average. No larger cell was tried, and no second code has repeated a film.", "lab_check": "Against seven measured couplings of Zn, Ga and O in crystalline oxides and hydroxides, r²SCAN's median miss was 20%, which misses our bar of 15%, LAK's 20% and HSE06's 18%. r²SCAN's were 20 to 26% too small at three Ga, 43% at the one Zn, and up to 17% too large at three O. With semicore potentials, which we tried afterwards, its median miss was 18%. We found none at In or H, or in a film.", "series": "Quadrupole couplings: oxygen vacancies in amorphous InGaZnO₄ of low density (5.53 g/cm³)", "cell": {"name": "cell 8, site 85", "atoms_with_no_defect": "In24 Ga24 Zn24 O96", "side_Å": 13.19, "film's_density_g/cm³": 5.53}, "charge": "0", "metals_about_the_vacant_site_in_the_perfect_film": "In2Zn", "atoms_within_4_Å_of_the_defect_or_described_below,_by_their_numbers_in_this_cell,_xyz_in_Å": "the vacant site: 0.00 0.00 0.00; In 21: -0.34 1.31 -0.78; In 15: -0.70 -1.75 -0.17; O 130: 1.65 2.25 -0.26; O 72: 1.07 -2.46 0.87; O 152: 0.34 0.79 -2.82; O 135: -2.66 -1.48 0.91; O 149: -2.17 -1.43 -1.92; O 116: 2.77 0.23 1.95; Zn 57: 3.18 1.22 0.31; Zn 69: 2.15 -1.60 2.16; Zn 61: -1.29 -0.20 -3.26; O 81: -0.05 -3.14 -1.73; O 136: -1.94 0.42 3.08; O 153: 3.43 0.11 -1.31; O 127: -3.25 1.32 -1.13; O 110: -0.81 3.35 -1.31; O 124: -2.33 2.58 1.25; Zn 63: 2.34 0.03 -2.88; O 118: 0.86 -1.01 3.67", "nuclei": [{"nucleus": "¹⁷O of atom 152", "is": "the most changed O within 4 Å", "neighbours_(and_how_many_O_each_metal_has)": "Zn at 1.96 Å (4 O), Zn at 2.14 Å (4 O), In at 2.14 Å (6 O), In at 2.21 Å (3 O)", "from_the_defect_Å": 2.95, "in_the_perfect_film": "Zn at 1.89 Å (4 O), In at 2.06 Å (6 O), In at 2.11 Å (6 O)", "moved_from_there_Å": 0.57, "in_the_perfect_film_in_r²SCAN": {"C_Q_MHz": 4.11, "η": 0.84}, "C_Q_MHz": {"r²SCAN": 2.08, "LAK": 1.91, "HSE06": 2.16}, "η": {"r²SCAN": 0.5, "LAK": 0.46, "HSE06": 0.55}}, {"nucleus": "¹¹⁵In of atom 21", "is": "a metal with a share of the trapped electrons", "neighbours": "O at 2.15, 2.21 and 2.26 Å; nearest metal Zn at 3.05 Å", "from_the_defect_Å": 1.56, "in_the_perfect_film": "O at 2.07, 2.07, 2.11, 2.28, 2.39 and 2.48 Å; nearest metal Zn at 3.10 Å", "moved_from_there_Å": 0.59, "s_electrons_gained_in_r²SCAN": 0.2, "in_the_perfect_film_in_r²SCAN": {"C_Q_MHz": -311, "η": 0.58}, "C_Q_MHz": {"r²SCAN": -328, "LAK": -336, "HSE06": -350}, "η": {"r²SCAN": 0.3, "LAK": 0.29, "HSE06": 0.29}}, {"nucleus": "¹¹⁵In of atom 15", "is": "a metal with a share of the trapped electrons", "neighbours": "O at 2.17, 2.20, 2.25, 2.31 and 2.39 Å; nearest metal In at 3.14 Å", "from_the_defect_Å": 1.89, "in_the_perfect_film": "O at 2.05, 2.17, 2.18, 2.21, 2.24 and 2.42 Å; nearest metal Ga at 3.12 Å", "moved_from_there_Å": 0.21, "s_electrons_gained_in_r²SCAN": 0.05, "in_the_perfect_film_in_r²SCAN": {"C_Q_MHz": -204, "η": 0.72}, "C_Q_MHz": {"r²SCAN": -121, "LAK": -117, "HSE06": -128}, "η": {"r²SCAN": 0.69, "LAK": 0.74, "HSE06": 0.69}}], "other_atoms_within_4_Å": {"columns": "the atom (and its neighbours), its distance from the defect in Å, C_Q in MHz in the perfect film in r²SCAN, the same here in r²SCAN, LAK and HSE06, and η here in r²SCAN", "rows": ["O 130 (InGaZn2) 2.80 -2.73 -1.95 -1.90 -2.01 0.91", "O 72 (InGaZn) 2.82 4.43 5.21 4.84 5.45 0.46", "O 135 (In2Ga2) 3.17 2.56 2.45 2.39 -2.46 0.93", "O 149 (In3Zn) 3.23 -2.03 -1.44 -1.26 -1.68 0.45", "O 116 (InZn3) 3.40 3.05 3.01 2.74 3.17 0.67", "Zn 57 (4 O) 3.42 -14.0 29.4 30.0 29.8 0.16", "Zn 69 (4 O, was 5 O) 3.44 -15.2 -23.5 -23.9 -24.4 0.68", "Zn 61 (4 O) 3.51 -20.8 -12.2 -12.4 -12.7 0.20", "O 81 (In4) 3.59 2.14 2.15 2.09 2.22 0.43", "O 136 (InGa2) 3.66 5.82 5.61 5.18 5.87 0.05", "O 153 (GaZn2) 3.68 5.61 -4.72 -4.43 -4.88 0.76", "O 127 (InGa2, was In2Ga2) 3.68 1.69 2.84 2.69 2.94 0.61", "O 110 (In2Zn) 3.68 5.22 5.45 5.09 5.68 0.49", "O 124 (In2Ga, was In3Ga) 3.69 -2.58 4.16 3.81 4.43 0.74", "Zn 63 (4 O) 3.71 41.1 -17.1 -17.3 -17.8 0.99", "O 118 (InGa2Zn) 3.91 4.03 3.63 3.43 3.78 0.28"]}, "run_times": ["r²SCAN ground state, with core levels and field gradients, in VASP, 2 runs (167 to 168 atoms): 727 to 925 s each on 16 vCPUs (AMD EPYC).", "LAK ground state, with core levels and field gradients, in VASP (167 atoms): 899 s on 16 vCPUs (AMD EPYC).", "HSE06 ground state, with core levels and field gradients, in VASP (167 atoms): 3,183 s on 16 vCPUs (AMD EPYC)."]}